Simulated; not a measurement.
{"formula": "LiBaBO3", "space_group": "P2_1/c", "property": "phonon spectrum", "method": {"name": "harmonic phonons by finite displacements in r²SCAN", "program": "The DFT code for the forces and phonopy 4.13 for the interpolation, with our own scripts for the force constants and sums", "known_error": "In our tests of r²SCAN on insulators without moments, the highest optical frequency at Γ, without any longitudinal shift, was typically 1.3% from the measured one (91 crystals) and the entropy at 298 K 1.2% (62), with nine in ten within about 6 and 4%, but one soft polar mode was 30% too low."}, "notes": ["The force constants are from frozen waves at 8 distinct wavevectors, on a superlattice that is at least 12 Å across.", "The LO–TO splitting is from Born charges and ε∞ found by perturbation theory with r²SCAN.", "The optical frequencies at Γ are without the shift of the longitudinal modes.", "The sums over the modes are given whether or not the crystal survives to each temperature, and leave out anharmonicity and thermal expansion.", "An instability between the calculated wavevectors could be missed, as could a weak one to a uniform strain.", "The Debye temperature is that of a Debye spectrum with the same mean frequency, and can lie far from the usual one, which rests on the sound waves.", "The dispersion's lines are in the reciprocal axes of the conventional cell, and run from Γ up to the wave that doubles the primitive cell. A point with * is interpolated, which is least sure for the lowest branches, and can make a real mode imaginary. At ζ = 0 the longitudinal modes have their shift for that direction.", "Wavevectors q are in the reciprocal axes of the conventional cell.", "The remaining notes are on the crystal's structure and ground state.", "The gap in r²SCAN is typically 20 to 30% too narrow, by our tests."], "structure": {"cell": {"a": 6.479, "b": 7.114, "c": 7.414, "beta": 117.75}, "sites": [["Li", "4e", 0.0957, 0.071, 0.1974], ["Ba", "4e", 0.3239, 0.6394, 0.1644], ["B", "4e", 0.2104, 0.1635, 0.9172], ["O", "4e", 0.0136, 0.1624, 0.7277], ["O", "4e", 0.2566, 0.0054, 0.0381], ["O", "4e", 0.354, 0.1818, 0.4758]], "relaxed_in": "r²SCAN", "starting_structure": "a measured one from the Crystallography Open Database"}, "values": {"has_imaginary_modes": false, "highest_frequency_cm-1": 1355, "optical_frequencies_at_gamma_cm-1": [79, 84, 90, 91, 100, 104, 104, 115, 118, 128, 131, 141, 153, 163, 166, 182, 184, 189, 197, 197, 198, 213, 216, 216, 218, 228, 236, 241, 244, 247, 264, 274, 284, 298, 308, 324, 338, 454, 460, 464, 471, 484, 494, 494, 496, 586, 588, 593, 596, 602, 607, 613, 617, 762, 763, 769, 775, 915, 915, 916, 917, 1208, 1219, 1225, 1232, 1263, 1265, 1271, 1294], "highest_longitudinal_frequency_at_gamma_cm-1": 1355, "frequencies_at_zone_boundary_cm-1": {"q = (0, 1/2, 0)": [56, 56, 68, 68, 90, 90, 100, 100, 102, 102, 113, 113, 129, 129, 144, 144, 165, 165, 180, 180, 198, 198, 204, 204, 211, 211, 227, 227, 230, 230, 250, 250, 256, 256, 276, 276, 307, 307, 330, 330, 458, 458, 474, 474, 494, 494, 510, 510, 589, 589, 597, 597, 610, 610, 612, 612, 763, 763, 773, 773, 914, 914, 917, 917, 1214, 1214, 1219, 1219, 1270, 1270, 1332, 1332], "q = (0, 0, 1/2)": [60, 60, 71, 71, 88, 88, 102, 102, 107, 107, 110, 110, 137, 137, 139, 139, 170, 170, 174, 174, 195, 195, 205, 205, 223, 223, 236, 236, 238, 238, 244, 244, 268, 268, 279, 279, 319, 319, 342, 342, 454, 454, 469, 469, 494, 494, 499, 499, 583, 583, 592, 592, 602, 602, 615, 615, 767, 767, 770, 770, 916, 916, 918, 918, 1212, 1212, 1262, 1262, 1270, 1270, 1297, 1297], "q = (1/2, 0, 1/2)": [63, 63, 65, 65, 82, 82, 102, 102, 106, 106, 119, 119, 122, 122, 134, 134, 169, 169, 182, 182, 194, 194, 198, 198, 213, 213, 224, 224, 234, 234, 250, 250, 263, 263, 280, 280, 302, 302, 333, 333, 456, 456, 469, 469, 487, 487, 519, 519, 588, 588, 595, 595, 605, 605, 615, 615, 766, 766, 778, 778, 915, 915, 917, 917, 1206, 1206, 1242, 1242, 1271, 1271, 1281, 1281], "q = (1/2, 0, 0)": [65, 72, 75, 86, 86, 90, 98, 108, 113, 115, 118, 120, 131, 134, 138, 144, 160, 180, 182, 184, 189, 190, 195, 195, 220, 221, 226, 226, 230, 239, 243, 268, 269, 275, 282, 291, 303, 326, 329, 343, 454, 458, 459, 471, 484, 494, 500, 512, 581, 583, 590, 594, 599, 601, 614, 616, 762, 766, 772, 774, 914, 917, 919, 920, 1216, 1221, 1234, 1249, 1275, 1279, 1287, 1309], "q = (1/2, 1/2, 0)": [72, 72, 85, 85, 93, 93, 100, 100, 108, 108, 122, 122, 129, 129, 142, 142, 165, 165, 178, 178, 191, 191, 208, 208, 217, 217, 220, 220, 234, 234, 262, 262, 276, 276, 279, 279, 320, 320, 326, 326, 456, 456, 467, 467, 490, 490, 502, 502, 579, 579, 593, 593, 609, 609, 611, 611, 764, 764, 772, 772, 916, 916, 919, 919, 1219, 1219, 1226, 1226, 1261, 1261, 1332, 1332], "q = (0, 1/2, 1/2)": [74, 74, 79, 79, 83, 83, 97, 97, 110, 110, 123, 123, 138, 138, 148, 148, 150, 150, 182, 182, 186, 186, 204, 204, 217, 217, 223, 223, 237, 237, 261, 261, 266, 266, 289, 289, 318, 318, 328, 328, 455, 455, 466, 466, 497, 497, 500, 500, 582, 582, 591, 591, 609, 609, 612, 612, 768, 768, 769, 769, 917, 917, 917, 917, 1220, 1220, 1222, 1222, 1279, 1279, 1322, 1322], "q = (1/2, 1/2, 1/2)": [77, 77, 79, 79, 87, 87, 88, 88, 106, 106, 122, 122, 135, 135, 135, 135, 147, 147, 182, 182, 191, 191, 196, 196, 222, 222, 223, 223, 239, 239, 248, 248, 257, 257, 282, 282, 304, 304, 331, 331, 456, 456, 469, 469, 494, 494, 510, 510, 588, 588, 598, 598, 609, 609, 612, 612, 768, 768, 773, 773, 915, 915, 916, 916, 1210, 1210, 1224, 1224, 1269, 1269, 1312, 1312]}, "dispersion_cm-1": {"(ζ, 0, 0)": {"ζ = 0": [0, 0, 0, 79, 84, 90, 91, 100, 103, 104, 116, 118, 131, 134, 141, 153, 163, 180, 182, 184, 189, 197, 197, 213, 214, 216, 218, 228, 231, 241, 244, 247, 262, 270, 274, 284, 298, 324, 338, 348, 454, 460, 464, 471, 484, 494, 496, 517, 586, 588, 596, 596, 602, 607, 614, 617, 763, 765, 769, 775, 915, 916, 916, 917, 1208, 1219, 1232, 1259, 1265, 1271, 1294, 1315], "ζ = 1/4*": [43, 45, 73, 82, 85, 88, 94, 103, 108, 110, 113, 115, 133, 136, 140, 148, 156, 180, 181, 188, 189, 193, 198, 201, 213, 224, 226, 227, 231, 240, 240, 262, 264, 274, 281, 282, 301, 325, 333, 346, 454, 460, 462, 471, 484, 494, 498, 514, 583, 585, 593, 597, 602, 602, 614, 617, 763, 766, 770, 775, 914, 917, 917, 919, 1212, 1220, 1233, 1253, 1269, 1279, 1288, 1312], "ζ = 1/2": [65, 72, 75, 86, 86, 90, 98, 108, 113, 115, 118, 120, 131, 134, 138, 144, 160, 180, 182, 184, 189, 190, 195, 195, 220, 221, 226, 226, 230, 239, 243, 268, 269, 275, 282, 291, 303, 326, 329, 343, 454, 458, 459, 471, 484, 494, 500, 512, 581, 583, 590, 594, 599, 601, 614, 616, 762, 766, 772, 774, 914, 917, 919, 920, 1216, 1221, 1234, 1249, 1275, 1279, 1287, 1309]}, "(0, ζ, 0)": {"ζ = 0": [0, 0, 0, 79, 84, 90, 91, 100, 103, 106, 115, 118, 128, 140, 141, 163, 166, 182, 184, 184, 189, 197, 197, 198, 213, 216, 216, 222, 236, 236, 241, 244, 261, 264, 274, 284, 307, 308, 324, 338, 454, 460, 464, 484, 494, 494, 494, 527, 586, 589, 593, 600, 602, 607, 613, 617, 762, 763, 773, 775, 915, 915, 916, 917, 1208, 1219, 1225, 1232, 1263, 1271, 1294, 1355], "ζ = 1/4*": [30, 37, 59, 76, 84, 91, 94, 96, 102, 108, 110, 119, 127, 135, 141, 156, 166, 173, 181, 183, 193, 194, 199, 202, 214, 215, 220, 229, 232, 237, 242, 249, 258, 259, 275, 281, 307, 307, 326, 335, 455, 460, 467, 480, 493, 494, 499, 522, 586, 592, 592, 603, 603, 606, 614, 616, 762, 763, 773, 774, 914, 914, 916, 918, 1209, 1218, 1220, 1226, 1266, 1271, 1308, 1349], "ζ = 1/2": [56, 56, 68, 68, 90, 90, 100, 100, 102, 102, 113, 113, 129, 129, 144, 144, 165, 165, 180, 180, 198, 198, 204, 204, 211, 211, 227, 227, 230, 230, 250, 250, 256, 256, 276, 276, 307, 307, 330, 330, 458, 458, 474, 474, 494, 494, 510, 510, 589, 589, 597, 597, 610, 610, 612, 612, 763, 763, 773, 773, 914, 914, 917, 917, 1214, 1214, 1219, 1219, 1270, 1270, 1332, 1332]}, "(0, 0, ζ)": {"ζ = 0": [0, 0, 0, 79, 84, 90, 91, 100, 103, 104, 116, 118, 131, 133, 141, 153, 163, 182, 182, 184, 189, 197, 197, 213, 214, 216, 218, 228, 236, 241, 244, 247, 248, 268, 274, 284, 298, 324, 338, 355, 454, 460, 471, 481, 484, 494, 496, 504, 586, 588, 595, 596, 602, 607, 613, 617, 763, 767, 769, 775, 915, 916, 916, 917, 1208, 1219, 1232, 1261, 1265, 1271, 1294, 1318], "ζ = 1/4*": [32, 36, 68, 84, 84, 86, 95, 99, 104, 105, 109, 114, 135, 138, 138, 148, 163, 169, 181, 186, 186, 200, 200, 210, 216, 219, 226, 236, 237, 243, 246, 247, 252, 269, 275, 283, 304, 324, 337, 352, 454, 458, 470, 473, 491, 495, 496, 503, 585, 586, 591, 596, 603, 604, 613, 617, 765, 767, 769, 774, 915, 916, 917, 918, 1210, 1213, 1249, 1262, 1266, 1271, 1293, 1311], "ζ = 1/2": [60, 60, 71, 71, 88, 88, 102, 102, 107, 107, 110, 110, 137, 137, 139, 139, 170, 170, 174, 174, 195, 195, 205, 205, 223, 223, 236, 236, 238, 238, 244, 244, 268, 268, 279, 279, 319, 319, 342, 342, 454, 454, 469, 469, 494, 494, 499, 499, 583, 583, 592, 592, 602, 602, 615, 615, 767, 767, 770, 770, 916, 916, 918, 918, 1212, 1212, 1262, 1262, 1270, 1270, 1297, 1297]}}, "density_of_states": {"bin_width_cm-1": 100, "percent_of_modes": [10, 21, 19, 6, 9, 8, 6, 6, 0, 6, 0, 0, 9, 2]}, "mean_frequency_cm-1": 456, "mean_frequency_by_element_cm-1": {"Li": 411, "Ba": 104, "B": 895, "O": 441}, "debye_temperature_of_the_mean_frequency_K": 874, "widest_gap_cm-1": 285, "branch_groups": [{"branches": 36, "range_cm-1": [0, 291], "kinetic_energy_percent": {"O": 57, "Ba": 33}}, {"branches": 4, "range_cm-1": [298, 367], "kinetic_energy_percent": {"Li": 80, "O": 16}}, {"branches": 8, "range_cm-1": [454, 543], "kinetic_energy_percent": {"Li": 88}}, {"branches": 8, "range_cm-1": [578, 618], "kinetic_energy_percent": {"O": 90}}, {"branches": 4, "range_cm-1": [762, 782], "kinetic_energy_percent": {"B": 80, "O": 19}}, {"branches": 4, "range_cm-1": [913, 920], "kinetic_energy_percent": {"O": 99}}, {"branches": 8, "range_cm-1": [1205, 1355], "kinetic_energy_percent": {"B": 74, "O": 26}}], "zero_point_energy_meV_per_atom": 84.7, "vibrational_free_energy_meV_per_atom": {"50 K": 84, "100 K": 83, "200 K": 73, "298 K": 56, "600 K": -28, "1000 K": -191}, "vibrational_entropy_J_per_K_mol_atoms": {"50 K": 1.6, "100 K": 5.6, "200 K": 13.2, "298 K": 19.5, "600 K": 33.2, "1000 K": 44.8}, "isochoric_heat_capacity_J_per_K_mol_atoms": {"50 K": 3.5, "100 K": 8.3, "200 K": 13.9, "298 K": 17.2, "600 K": 21.8, "1000 K": 23.6}, "isochoric_specific_heat_at_298_K_J_per_g_K": 0.507, "mean_on_site_force_constant_N_per_m": {"Li": 75, "Ba": 108, "B": 614, "O": 282}, "rms_displacement_along_one_axis_at_298_K_Å": {"Li": 0.114, "Ba": 0.086, "B": 0.084, "O": 0.104}, "rms_displacement_along_one_axis_at_0_K_Å": {"Li": 0.082, "Ba": 0.037, "B": 0.054, "O": 0.063}, "rms_displacement_by_axis_at_298_K_Å": {"Li": {"a": 0.115, "b": 0.102, "c": 0.111}, "Ba": {"a": 0.09, "b": 0.084, "c": 0.09}, "B": {"a": 0.087, "b": 0.081, "c": 0.086}, "O": {"a": 0.116, "b": 0.096, "c": 0.113}}}, "ground_state": {"method": "r²SCAN", "program": "dft", "energy_above_hull_meV_per_atom": 0, "magnetic_order": "none"}, "notes_on_the_results": {"notes": ["The zone's boundary is listed only where a wave doubles the cell. The softest mode there has 80% of its kinetic energy on Ba and 16% on O, and moves the atoms mostly along c. Ba moves furthest."]}, "run_times": {"this_property": ["r²SCAN single point (24 atoms, 48 k-points): 27 s on 4 vCPUs (AMD EPYC).", "r²SCAN single point, 164 runs: from 8 s (24 atoms, 48 k-points) to 28 s (48 atoms, 24 k-points) on 16 vCPUs, summing to 50 min.", "r²SCAN DFPT permittivity and Born charges with their ground state (24 atoms, 36 k-points, further k-points of its own for the field's response): 19 s on 16 vCPUs (AMD EPYC).", "phonopy, phonon spectrum and thermal properties from given force constants (24 atoms): 8 s on 4 vCPUs (AMD EPYC).", "phonopy, phonon density of states from given force constants (24 atoms): 4 s on 4 vCPUs (AMD EPYC).", "phonopy, phonon dispersion from given force constants (24 atoms): 2 s on 4 vCPUs (AMD EPYC).", "Together these used 13 vCPU-hours."]}}